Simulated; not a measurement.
{"formula": "Ti2Nb6Rh", "space_group": "C2/m", "property": "optical response and colour of a metal", "method": {"name": "r²SCAN", "program": "dft", "known_error": "In our tests on 21 metals, its reflectance near 633 nm missed the measured one by 4 percentage points in the median, but by 19 to 28 in copper, TiN and AuAl₂, and in an earlier test by 38 in VN."}, "notes": ["The spectrum is that of independent particles, without local fields or spin–orbit coupling. The free electrons' damping isn't calculated, but taken as 0.1 eV. The transitions between bands are smeared by 0.1 eV, and their lifetimes, which would smooth peaks and dips, are left out.", "A reflectance is a flat surface's at normal incidence, and the colour is that of its mirror reflection in daylight. They and ε are means over polarisations. The film is free-standing and has that mean ε, and the sunlight is AM1.5G. The sphere is far smaller than the wavelength, and a value for a range is a mean over photon energy.", "The lowest plasmon is taken as the first energy at which ε₁ rises through zero with an ε₂ under 2, or under 5 if that zero is sharp. The strongest peak of energy loss can lie far higher. Over 8 eV ε₁ often grazes zero, so the plasmon can be many eV wide, and another zero could have counted. Its energy hasn't been tested against measurement."], "structure": {"cell": {"a": 13.492, "b": 4.686, "c": 5.324, "beta": 113.47}, "sites": [["Ti", "4i", 0.1085, 0, 0.5342], ["Nb", "4i", 0.2236, 0, 0.117], ["Nb", "4i", 0.3344, 0, 0.6663], ["Nb", "4i", 0.4472, 0, 0.2259], ["Rh", "2a", 0, 0, 0]], "relaxed_in": "r²SCAN", "starting_structure": "a calculated one from the Alexandria database"}, "values": {"unscreened_plasma_energy_of_free_electrons_eV": 4.12, "least_unscreened_plasma_energy_over_polarisations_eV": 3.89, "polarisation_of_plasmon_and_onset": "in the direction in which the crystal conducts best", "lowest_plasmon_eV": 20.27, "interband_onset_eV": null, "reflectance_percent": {"450 nm": 58, "550 nm": 65, "633 nm": 66, "650 nm": 66}, "permittivity_at_633_nm": {"ε1": -9.1, "ε2": 30}, "interband_ε2": {"0.5 eV": 153, "0.75 eV": 81, "1 eV": 57, "1.25 eV": 45, "1.5 eV": 38, "2 eV": 29, "3 eV": 17, "5 eV": 14}, "plasmonic_quality_−ε1/ε2_at_633_nm": 0.3, "colour_CIELAB": {"L*": 84, "a*": -1, "b*": 6, "C*": 6}, "sunlight_absorbed_by_an_opaque_piece_percent": 31, "daylight_through_a_10_nm_film_percent": 16, "width_of_hyperbolic_range_eV": 0.0, "absorption_of_a_small_sphere_in_water_um2_per_um3": {"400 to 700 nm": 12, "700 to 1350 nm": 3.2}, "mean_interband_ε2_from_800_to_2500_nm": 66}, "ground_state": {"method": "r²SCAN", "program": "dft", "energy_above_hull_meV_per_atom": 73, "magnetic_order": "none"}, "notes_on_the_results": {"notes": ["The free electrons' plasma energy is 4.12 eV (4.4 at 52° from a, 4.0 along b and 3.9 at 29° from c). The plasmon is given for light polarised in the direction in which the crystal conducts best. With the transitions between bands, the lowest plasmon lies at 20.27 eV, where that polarisation's ε₁ rises through zero and ε₂, with the free electrons' part, is 0.64.", "For light polarised in the direction in which the crystal conducts best, the ε₂ of the transitions between bands is already over 1 at 0.3 eV, the lowest energy that is looked at, so no onset is given. A clear window, in which it stays under 1 just above the plasmon, is looked for only where the plasmon lies under 5 eV.", "At 633 nm, depending on the polarisation, the reflectance runs from 64 to 67%, a contrast of 3 points.", "The absorption of a small sphere of it in water has no strong, clear peak between 0.5 and 5 eV, but rises to 37 μm² per μm³ by 5 eV. The sphere's plasmon needs ε₁ near −3.5 and a small ε₂.", "From 3.57 eV to 3.77 eV, ε₁ is negative for one polarisation and positive for another. But to count as hyperbolic it has to be larger in size than ε₂ in both, and no such range is 0.05 eV wide. Within that stretch it comes nearest at 3.68 eV, where ε is −2.5 + 17i at 4° from c and 0.22 + 16i along b."]}, "run_times": {"this_property": ["r²SCAN single point with independent-particle optics (9 atoms, 384 k-points, 153 bands, k·p interpolation between the k-points): 98 s on 4 vCPUs (AMD EPYC)."]}}